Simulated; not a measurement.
{"material": "Na(110) on Sr-ended SrZrO₃(101) (orthorhombic perovskite structure)", "family": "metal films on oxides and halides", "design": {"metal": "Na(110)", "substrate": "SrZrO3(101):Sr"}, "interface": "Na(110) on Sr-ended SrZrO₃(101) (orthorhombic perovskite structure)", "metal_structure": "bcc", "model": "A clean film on a clean face, at 0 K. It is strained to a common cell with at least six of its atoms to a layer, and never to a smaller one or a multiple of that, even where the two lattices match, so it usually meets the face at many different sites. The work of adhesion is the work to part them, or twice the metal's surface energy if that is less. The contact angle follows from it by the Young–Dupré equation.", "method": "r²SCAN+rVV10 with PAW at 450 eV, in the DFT code. The learned potential PET-MAD searched for the face's reconstruction and the film's placing, and DFT relaxed the lowest that it found, with the ceramic's lower half held and the film's outer layers rigid. There is no dipole correction. Each material's crystal and surface energy, and an insulator's band edges, were calculated once beforehand, and aren't among this design's timed runs.", "check_against_measurements": {"summary": "The work of adhesion was compared with published wetting, mostly read at second hand (Harding 1970, Ogino 1973, Li 1992, Gladkikh 2015, and others). Nearly all is of liquid drops, whose works were divided by 0.78, the median ratio of the liquids' measured tensions to the calculated surface energies. On 46 pairs, changes were 0.73 J/m² off, against 0.84 for predicting none, but changes of substrate alone were no better than predicting none, and Fe, Co and Ni on silica came out about 1 J/m² too low. So the least change is supported only for a change of metal. A single contact angle, fitted to all pairs, does better, at 0.60. Pairs that reacted in the laboratory were left out, though some are allowed here, such as Ti on MgO. The angle was not scored, and the height and the barrier are unchecked. Three pairs that were found later, on Y₂O₃ and BaTiO₃, were missed by 0.4 to 0.6 J/m², and leave those figures nearly as they are. Only 16 of the listed crystals were compared, so the rest are unchecked, as are films of Sb, Bi and compounds.", "properties": {"work of adhesion": {"bar": "missed, with an error in a change of 0.73 J/m² where at most 0.45 was allowed, and 73% of signs right where 80% were needed", "least_change_taken_as_resolved": "0.8 J/m²"}}, "failed": {"a work of adhesion's change between two substrates": "an error in a change of 0.68 J/m², against a bar of 0.45 and 0.60 for predicting no change"}}, "warnings": ["This face's ending names its highest atoms, or an ionic crystal's highest cation, which needn't make up its whole outer plane.", "To fit the cell, the film is strained by over 7% in one direction, far more than a thick film would hold. The work to part is that strained film's, while the metal's surface energy, which sets the contact angle and caps the work of adhesion, is the unstrained one."], "caution": "Some of these results are doubtful; see the notes after them.", "work_of_adhesion_J_per_m2": 0.53, "work_to_part_J_per_m2": 0.6, "work_to_part_before_sides_relax_J_per_m2": 0.72, "work_to_part_by_PET_MAD_J_per_m2": 0.47, "given_back_as_sides_relax_J_per_m2": {"film": 0.1, "ceramic": 0.02}, "contact_angle_degrees": 0, "metal_surface_energy_J_per_m2": 0.26, "ceramic_surface_energy_mean_of_both_faces_J_per_m2": 1.44, "first_layer_above_highest_ceramic_atom_angstrom": 2.69, "first_layer_to_nearest_ceramic_atom": {"Na–Sr": {"least_angstrom": 3.6, "mean_angstrom": 3.74, "film_atoms": 11, "film_atoms_near_the_least": 10, "near_means_within_angstrom": 0.35}, "Na–O": {"least_angstrom": 2.28, "mean_angstrom": 2.99, "film_atoms": 11, "film_atoms_near_the_least": 8, "near_means_within_angstrom": 0.35}, "Na–Zr": {"least_angstrom": 4.26, "mean_angstrom": 4.89, "film_atoms": 11, "film_atoms_near_the_least": 8, "near_means_within_angstrom": 0.35}}, "in_the_top_angstrom_of_a_cell_of_the_bare_face": "4 O and 4 Sr", "area_angstrom2": 134.3, "film_principal_strains": [0.0678, -0.0872], "angle_as_laid_between_film_shortest_in_plane_bond_and_face_shortest_repeat_degrees": 11.3, "k_mesh": [2, 2, 1], "electron_barrier_with_HSE06_edges_eV": 1.32, "ceramic_HSE06_gap_on_its_mesh_eV": 5.34, "barrier_range_over_the_middle_atoms_eV": 0.71, "barrier_definition": "The bulk's HSE06 conduction edge, lined up on the electrostatic potential at the slab's middle atoms, less the slab's r²SCAN+rVV10 Fermi level. The range is the span of those atoms' line-ups. That span is between single sites of a thin, relaxed slab, and isn't the mean's error. In 173 test designs the innermost atoms alone moved the mean by at most about 0.25 eV.", "bulk_HSE06_and_r2SCAN_edges_seconds_on_16_CPUs": 61, "crystals": ["SrZrO₃ is indexed in Pnma, with a = 5.824 Å, b = 8.187 Å, c = 5.776 Å, as DFT relaxed it. It started from the Crystallography Open Database's entry 1528398, which PET-MAD relaxed first."], "structure_relaxed_by_PET_MAD": {"cell_angstrom": [[8.203, -8.187, 0.0], [8.203, 8.187, 0.0], [0.0, 0.0, 29.35]], "elements": ["Sr", "Sr", "Sr", "Sr", "O", "O", "O", "O", "O", "O", "O", "O", "Sr", "Sr", "Sr", "Sr", "O", "O", "O", "O", "O", "O", "O", "O", "Zr", "Zr", "Zr", "Zr", "Zr", "Zr", "Zr", "Zr", "O", "O", "O", "O", "O", "O", "O", "O", "Sr", "Sr", "Sr", "Sr", "O", "O", "O", "O", "O", "O", "O", "O", "Sr", "Sr", "Sr", "Sr", "O", "O", "O", "O", "O", "O", "O", "O", "Zr", "Zr", "Zr", "Zr", "Zr", "Zr", "Zr", "Zr", "O", "O", "O", "O", "O", "O", "O", "O", "Na", "Na", "Na", "Na", "Na", "Na", "Na", "Na", "Na", "Na", "Na", "Na", "Na", "Na", "Na", "Na", "Na", "Na", "Na", "Na", "Na", "Na", "Na", "Na", "Na", "Na", "Na", "Na", "Na", "Na", "Na", "Na", "Na", "Na", "Na", "Na", "Na", "Na", "Na", "Na", "Na", "Na", "Na", "Na"], "positions_angstrom": [[6.287, 2.072, 11.907], [6.267, -6.168, 11.885], [10.017, -6.134, 12.009], [10.073, 2.041, 11.995], [12.564, -3.737, 12.034], [4.323, -3.741, 12.037], [12.576, -0.319, 12.039], [4.326, -0.356, 12.035], [8.068, 3.759, 12.055], [8.018, -4.453, 12.06], [8.046, 0.363, 12.054], [8.05, -7.867, 12.062], [10.564, -2.039, 11.868], [2.347, -2.04, 11.813], [6.246, 6.147, 11.766], [6.216, -2.05, 11.771], [8.504, -2.047, 10.453], [8.502, 6.141, 10.415], [10.311, -4.446, 10.268], [10.314, 3.739, 10.248], [2.111, 0.356, 10.26], [10.315, 0.346, 10.262], [4.555, 2.049, 10.185], [12.74, 2.05, 10.177], [8.276, -0.022, 10.025], [0.078, -0.02, 10.013], [8.275, -4.067, 10.028], [8.28, 4.112, 10.014], [12.363, -0.007, 10.008], [4.161, 0.002, 10.011], [4.158, 4.102, 10.015], [4.159, -4.085, 10.006], [11.956, -2.045, 9.741], [3.749, -2.044, 9.728], [6.22, 4.432, 9.776], [6.217, -3.75, 9.774], [14.423, -0.332, 9.77], [6.218, -0.349, 9.777], [7.986, 2.045, 9.683], [7.986, -6.14, 9.693], [10.238, -6.141, 8.07], [10.238, 2.047, 8.07], [6.082, 2.047, 8.014], [14.284, 2.047, 8.014], [8.586, -3.769, 7.916], [8.586, 4.418, 7.916], [8.586, -0.325, 7.916], [0.383, -0.325, 7.916], [3.889, 3.769, 7.914], [12.092, 3.769, 7.914], [3.889, 0.325, 7.914], [12.092, 0.325, 7.914], [6.393, 6.141, 7.815], [6.393, -2.047, 7.815], [10.456, -2.051, 7.576], [2.253, -2.051, 7.576], [12.546, -2.051, 6.148], [4.343, -2.051, 6.148], [6.255, 3.98, 6.286], [6.255, -4.208, 6.286], [6.254, 0.106, 6.282], [14.457, 0.106, 6.282], [8.42, -6.143, 6.198], [8.42, 2.044, 6.198], [12.399, 0.063, 5.964], [4.196, 0.063, 5.964], [8.329, -0.016, 5.985], [0.126, -0.016, 5.985], [8.323, -4.082, 5.985], [8.323, 4.106, 5.985], [4.192, 4.021, 5.963], [4.192, -4.167, 5.963], [8.1, 6.135, 5.69], [8.1, -2.052, 5.69], [10.363, -3.95, 5.731], [10.363, 4.238, 5.731], [10.367, -0.163, 5.724], [2.164, -0.163, 5.724], [4.224, 2.042, 5.5], [12.426, 2.042, 5.5], [20.617, -3.924, 14.342], [18.641, -6.283, 15.93], [16.432, -0.162, 14.341], [16.424, -4.014, 14.313], [16.236, -8.238, 14.307], [12.669, -0.054, 14.336], [12.591, -4.0, 14.299], [12.424, -8.231, 14.296], [10.265, -2.021, 15.928], [18.488, 2.231, 15.922], [24.334, -4.063, 14.356], [22.276, -1.684, 17.128], [21.328, -5.11, 17.806], [19.172, -0.369, 17.946], [17.97, -3.656, 17.943], [17.025, -7.729, 18.264], [15.829, 1.046, 17.841], [14.838, -2.375, 17.138], [14.425, -6.127, 16.75], [12.238, -0.537, 18.163], [11.858, -4.421, 18.247], [8.448, -3.522, 18.201], [20.028, -2.725, 20.874], [19.282, -6.446, 20.874], [17.045, -1.236, 20.874], [16.299, -4.958, 20.874], [15.554, -8.679, 20.874], [14.062, 0.252, 20.874], [13.317, -3.469, 20.874], [12.571, -7.191, 20.874], [10.334, -1.981, 20.874], [17.791, 2.485, 20.874], [23.011, -4.214, 20.874], [21.892, -1.608, 23.85], [21.147, -5.33, 23.85], [18.91, -0.12, 23.85], [18.164, -3.841, 23.85], [17.418, -7.563, 23.85], [15.927, 1.369, 23.85], [15.181, -2.353, 23.85], [14.435, -6.074, 23.85], [12.198, -0.864, 23.85], [11.452, -4.586, 23.85], [8.47, -3.097, 23.85]]}, "structure_relaxed_by_DFT": {"cell_angstrom": [[8.203, -8.187, 0.0], [8.203, 8.187, 0.0], [0.0, 0.0, 29.35]], "elements": ["Sr", "Sr", "Sr", "Sr", "O", "O", "O", "O", "O", "O", "O", "O", "Sr", "Sr", "Sr", "Sr", "O", "O", "O", "O", "O", "O", "O", "O", "Zr", "Zr", "Zr", "Zr", "Zr", "Zr", "Zr", "Zr", "O", "O", "O", "O", "O", "O", "O", "O", "Sr", "Sr", "Sr", "Sr", "O", "O", "O", "O", "O", "O", "O", "O", "Sr", "Sr", "Sr", "Sr", "O", "O", "O", "O", "O", "O", "O", "O", "Zr", "Zr", "Zr", "Zr", "Zr", "Zr", "Zr", "Zr", "O", "O", "O", "O", "O", "O", "O", "O", "Na", "Na", "Na", "Na", "Na", "Na", "Na", "Na", "Na", "Na", "Na", "Na", "Na", "Na", "Na", "Na", "Na", "Na", "Na", "Na", "Na", "Na", "Na", "Na", "Na", "Na", "Na", "Na", "Na", "Na", "Na", "Na", "Na", "Na", "Na", "Na", "Na", "Na", "Na", "Na", "Na", "Na", "Na", "Na"], "positions_angstrom": [[6.262, 2.082, 11.908], [6.249, -6.19, 11.901], [9.991, -6.134, 11.998], [10.028, 2.042, 11.986], [12.593, -3.731, 12.011], [4.331, -3.719, 12.018], [12.618, -0.337, 12.016], [4.332, -0.373, 12.013], [8.06, 3.766, 12.037], [7.991, -4.458, 12.044], [8.016, 0.365, 12.034], [8.045, -7.883, 12.049], [10.585, -2.038, 11.84], [2.358, -2.047, 11.798], [6.268, 6.138, 11.766], [6.226, -2.045, 11.781], [8.511, -2.048, 10.436], [8.52, 6.138, 10.383], [10.312, -4.43, 10.271], [10.318, 3.735, 10.236], [2.112, 0.361, 10.244], [10.32, 0.328, 10.269], [4.549, 2.048, 10.169], [12.746, 2.048, 10.166], [8.272, -0.022, 10.03], [0.079, -0.021, 10.016], [8.267, -4.071, 10.035], [8.282, 4.108, 10.012], [12.373, -0.011, 10.009], [4.164, -0.005, 10.01], [4.165, 4.102, 10.012], [4.166, -4.084, 10.01], [11.975, -2.046, 9.707], [3.755, -2.045, 9.698], [6.226, 4.418, 9.751], [6.218, -3.749, 9.751], [14.431, -0.325, 9.743], [6.219, -0.342, 9.756], [8.005, 2.043, 9.671], [7.999, -6.141, 9.688], [10.238, -6.141, 8.07], [10.238, 2.047, 8.07], [6.082, 2.047, 8.014], [14.284, 2.047, 8.014], [8.586, -3.769, 7.916], [8.586, 4.418, 7.916], [8.586, -0.325, 7.916], [0.383, -0.325, 7.916], [3.889, 3.769, 7.914], [12.092, 3.769, 7.914], [3.889, 0.325, 7.914], [12.092, 0.325, 7.914], [6.393, 6.141, 7.815], [6.393, -2.047, 7.815], [10.456, -2.051, 7.576], [2.253, -2.051, 7.576], [12.546, -2.051, 6.148], [4.343, -2.051, 6.148], [6.255, 3.98, 6.286], [6.255, -4.208, 6.286], [6.254, 0.106, 6.282], [14.457, 0.106, 6.282], [8.42, -6.143, 6.198], [8.42, 2.044, 6.198], [12.399, 0.063, 5.964], [4.196, 0.063, 5.964], [8.329, -0.016, 5.985], [0.126, -0.016, 5.985], [8.323, -4.082, 5.985], [8.323, 4.106, 5.985], [4.192, 4.021, 5.963], [4.192, -4.167, 5.963], [8.1, 6.135, 5.69], [8.1, -2.052, 5.69], [10.363, -3.95, 5.731], [10.363, 4.238, 5.731], [10.367, -0.163, 5.724], [2.164, -0.163, 5.724], [4.224, 2.042, 5.5], [12.426, 2.042, 5.5], [20.592, -3.894, 14.32], [18.707, -6.335, 15.885], [16.466, -0.168, 14.34], [16.453, -4.046, 14.303], [16.238, -8.211, 14.286], [12.697, -0.103, 14.313], [12.591, -3.974, 14.278], [12.39, -8.252, 14.272], [10.227, -2.011, 15.929], [18.542, 2.245, 15.912], [24.335, -4.1, 14.344], [22.379, -1.669, 16.908], [21.325, -5.048, 17.743], [19.215, -0.414, 17.851], [17.924, -3.645, 17.797], [17.027, -7.739, 18.242], [15.835, 0.986, 17.765], [14.763, -2.377, 16.896], [14.385, -6.123, 16.7], [12.25, -0.466, 18.142], [11.852, -4.347, 18.242], [8.43, -3.628, 18.169], [20.029, -2.731, 20.948], [19.283, -6.453, 20.948], [17.046, -1.243, 20.948], [16.3, -4.964, 20.948], [15.554, -8.686, 20.948], [14.063, 0.246, 20.948], [13.317, -3.476, 20.948], [12.572, -7.197, 20.948], [10.334, -1.987, 20.948], [17.792, 2.479, 20.948], [23.012, -4.22, 20.948], [21.893, -1.615, 23.924], [21.147, -5.336, 23.924], [18.91, -0.126, 23.924], [18.164, -3.848, 23.924], [17.419, -7.569, 23.924], [15.927, 1.362, 23.924], [15.182, -2.359, 23.924], [14.436, -6.081, 23.924], [12.199, -0.87, 23.924], [11.453, -4.592, 23.924], [8.47, -3.103, 23.924]]}, "work_of_adhesion_is_capped": "The calculated work to part is larger than the metal's own work of cohesion, so the work of adhesion is the latter. The work to part is the interface's, and a margin of under about 0.1 J/m² doesn't settle which would break first.", "notes_on_the_results": {"warnings": ["The first layer's atoms have moved sideways against one another by 1.0 Å in rms, so that layer has turned or rearranged under the rest of the film, and the results are for that structure. In PET-MAD this placing takes 0.47 J/m² to part, against a median of 0.47 for all 16."]}, "run_times": ["search of a film's placings with PET-MAD (124 atoms): 174 s on 16 vCPUs (AMD EPYC).", "r²SCAN+rVV10 relaxation of a slab, 5 runs (44 to 124 atoms): 35 to 327 s each on 16 vCPUs (AMD EPYC, Intel Xeon).", "r²SCAN+rVV10 levels of a slab (124 atoms): 70 s on 16 vCPUs (Intel Xeon)."]}